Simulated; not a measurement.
{"property": "migration barrier of a dopant or an impurity", "host": "HfO2", "host_structure": "polar orthorhombic", "guest": "Mo", "defect": "interstitial Mo", "charge": 2, "unpaired_electrons": 0, "choice_of_charge": "A rough first look in r²SCAN tried the charges +6, +5, +4, +3 and +2. This one was taken as the lowest of those over part of the gap. It needn't be the stable one at a given Fermi level.", "definition": "The highest point of the lowest path that was found on which the guest can travel without end in at least one direction, counted from the defect's lowest form (a form is a relaxed local minimum), at a fixed charge and spin. As for diffusion in equilibrium, the path needn't pass through that form, though a guest that starts there has to get out of it first. The guest may take a host atom's site while that atom stays beside it (within 3.3 Å for the lowest form, unless the path has a lower one, and about 4.7 Å on the way, or 0.3 Å more in the larger cell). It leaves out the energy to form the defect, and any trapping at others.", "method": "Plane-wave PAW DFT in our DFT code, on the host's r²SCAN lattice, with the supercell fixed and all atoms free. Forms were relaxed from many starts and joined by climbing-image elastic bands, in r²SCAN at 420 eV, in 96 sites with one mean-value k-point. The search then went on from its low forms and hops in 288 sites with the Γ point. In all it took 308 relaxations and 245 bands in r²SCAN. r²SCAN's barrier is from single points on the deciding structures, at 520 eV with one mean-value k-point. HSE06's adds to each of those the change from r²SCAN to HSE06 in the 96-site cell, where both relaxed the forms and the bands. HSE06 had no search of its own. The barrier has no spin polarisation. Single points at 420 eV, with the searches' k-points, then tested the lowest form and the highest saddle against r²SCAN's triplet and, if that lay under 2.5 eV above, against a start with opposite spins. Warnings about magnetism can come from those. A charged cell has a uniform background, and no correction, which would nearly cancel in a barrier. There is no zero-point, thermal, spin–orbit or added dispersion term.", "known_errors": "Against measured barriers of interstitials, r²SCAN missed 13 in covalent semiconductors, mostly silicon, by 0.11 eV on average (at worst 0.75 too low); 5 of H, Li and He in TiO₂, SnO₂ and In₂O₃ by 0.42 eV on average (at worst 1.15 too low); and 10 loosely measured ones, most in nitrides, by 0.43 eV on average (at worst 1.15 too low). HSE06 did about as well. None was of a halogen or in HfO₂, ZrO₂ or Al₂O₃, and a measured barrier can include trapping or be along a harder direction. The search can miss a lower form or path. A second one, with other random starts and twice the effort, moved 3 of 97 barriers by over 0.1 eV. VASP, on the same structures, came within 0.02 eV of 18 r²SCAN barriers of closed-shell defects in hosts with a gap, on average, and 0.11 at worst.", "doubts": ["Some of these results are doubtful; see the notes after them."], "migration_barrier_eV": {"r2SCAN": 2.91, "HSE06": 3.16}, "r2SCAN_barrier_is_for_travel": "along [1 0 0]", "directions": {"about": "These are r²SCAN's as relaxed, and those by extent count from form A. Directions and planes are in the conventional cell, and stand for their equivalents, which together may span more dimensions than one path does. All but the lowest had a lighter search, and so are upper bounds.", "r2SCAN_barriers_by_extent_of_travel_eV": {"along [1 0 0]": 2.91, "within the (0 1 0) plane": 3.16, "in all three dimensions": 3.93}}, "path": {"about": "Structures and energies here are r²SCAN's as relaxed, before the final single points, and energies count from form A. A letter stands for all of a form's copies by symmetry, and a hop may be taken either way. Up to five of the lowest forms are listed, with those on the path. Other atoms than those named may lie well off their sites.", "forms": {"A": {"r2SCAN_energy_eV": 0.0, "is": "Mo between the sites. Nearest to the guest are 7 O at 2.02 to 2.42 Å."}, "B": {"r2SCAN_energy_eV": 1.3, "is": "Mo 0.9 Å from a site of Hf, with a displaced Hf atom 2.6 Å from it. Nearest to the guest are 5 O at 1.90 to 2.15 Å."}, "C": {"r2SCAN_energy_eV": 1.97, "is": "Mo between the sites. Nearest to the guest are 6 O at 1.93 to 2.22 Å."}, "D": {"r2SCAN_energy_eV": 2.17, "is": "Mo between the sites. Nearest to the guest are 2 O at 1.95 Å, 3 O at 2.17 to 2.19 Å and 1 Hf at 2.39 Å."}, "E": {"r2SCAN_energy_eV": 2.37, "is": "Mo between the sites. Nearest to the guest are 5 O at 1.87 to 2.30 Å."}, "F": {"r2SCAN_energy_eV": 2.66, "is": "Mo between the sites. Nearest to the guest are 5 O at 1.85 to 2.32 Å."}, "G": {"r2SCAN_energy_eV": 2.8, "is": "Mo between the sites. Nearest to the guest are 1 O at 1.77 Å and 4 O at 2.03 to 2.18 Å."}}, "hops": [{"hop": 1, "between": ["A", "F"], "largest_moves": "Mo by 1.6 Å", "r2SCAN_energies_along_it_eV": [0.0, 0.18, 1.32, 2.54, 2.76, 2.66]}, {"hop": 2, "between": ["F", "G"], "largest_moves": "Mo by 0.9 Å and O by 0.7 Å", "r2SCAN_energies_along_it_eV": [2.66, 2.79, 2.91, 2.85, 2.8], "is_the_highest": true}, {"hop": 3, "between": ["G", "A"], "largest_moves": "Mo by 1.6 Å", "r2SCAN_energies_along_it_eV": [2.8, 2.55, 2.01, 0.98, 0.12, 0.0]}], "a_sequence_of_hops_that_repeats": [1, 2, 3], "at_the_highest_saddle": "Nearest to the guest are 1 O at 1.76 Å and 3 O at 2.04 to 2.18 Å."}, "other_spins_with_energies_over_this_lowest_form": [{"unpaired_electrons": 2, "lowest_form_eV": {"r2SCAN": 0.17, "HSE06": 0.15}, "top_of_its_path_eV": {"r2SCAN": 2.79, "HSE06": 2.98}}], "r2SCAN_as_relaxed_by_sites_in_the_supercell_eV": {"96": 2.87, "288": 2.92, "96, for the larger cell's form and saddle": 2.97}, "structures": {"about": "The cells are the host's r²SCAN ones. The atoms are those within 4.5 Å of the guest, in Å from it, as r²SCAN relaxed them. The saddle needn't lie beside the lowest form.", "space_group": "Pca2_1 (29)", "conventional_cell_ang": [[5.246, 0.0, 0.0], [0.0, 5.03, 0.0], [0.0, 0.0, 5.059]], "supercell_ang": [[10.493, 0.0, 10.118], [10.493, 0.0, -10.118], [0.0, 15.091, -10.118]], "lowest_form": ["Mo 0.00 0.00 0.00", "O 1.14 1.18 -1.17", "O -1.04 -1.15 -1.36", "O -0.51 1.40 1.50", "O -1.32 -1.23 1.14", "O 1.26 -1.43 1.12", "O -1.52 1.40 -0.91", "O 1.50 -1.33 -1.36", "Hf 0.36 -0.19 2.62", "Hf -0.04 -2.71 -0.08", "Hf 0.08 2.74 -0.22", "O 2.06 0.88 1.60", "Hf -2.74 -0.20 -0.13", "Hf 2.77 -0.10 -0.14", "Hf 0.41 -0.13 -2.84", "O -3.16 0.84 1.64", "O -0.53 1.53 -3.48", "O 1.42 3.53 1.11", "O -0.56 -3.57 1.70", "O -1.03 -1.22 3.70", "O 3.61 1.55 -0.91", "O -1.75 -3.55 -0.88", "Hf -2.27 2.52 2.35", "O 2.12 0.85 -3.53", "O -1.20 3.88 1.09", "Hf -2.31 -2.56 2.43", "O 1.65 3.63 -1.44", "O -3.68 -1.57 -1.43", "O -1.20 -1.14 -3.93", "O 1.64 -1.52 3.67", "O -1.04 3.93 -1.46", "O 4.01 -1.16 1.13", "Hf -2.24 2.52 -2.72", "Hf -2.27 -2.54 -2.70", "O -3.91 -1.53 1.12", "O 0.92 -4.22 -0.92", "O 0.96 0.87 4.27", "O 1.43 -1.55 -3.96"], "highest_saddle": ["Mo 0.00 0.00 0.00", "O 0.31 0.70 -1.58", "O 1.53 -0.14 1.35", "O -1.11 0.56 1.62", "O -0.31 -2.06 0.65", "O -2.10 -0.10 -1.12", "Hf 1.30 -1.92 -0.79", "Hf -1.69 1.89 -0.72", "Hf 0.71 1.65 2.00", "O -0.44 -2.21 -2.00", "O 2.74 -0.40 -1.28", "O -0.41 2.98 0.60", "Hf -1.98 -1.21 2.03", "O 2.28 2.51 0.60", "O -0.47 3.00 -2.00", "O 2.38 -2.70 0.66", "Hf 0.77 1.63 -3.36", "O 2.14 2.48 -1.96", "Hf -1.82 -1.12 -3.20", "O -3.67 -0.17 1.25", "O -0.51 -2.14 3.20", "Hf -1.57 -3.49 -0.64", "O 0.27 0.63 3.87", "O -2.94 -2.54 0.64", "Hf 3.66 1.46 -0.66", "O -3.01 2.55 0.62", "Hf 3.37 -1.17 1.92", "O -1.00 0.59 -3.92", "Hf 1.10 3.88 -0.67", "Hf 0.73 -3.56 2.00", "O 1.64 -0.14 -3.92", "O 2.41 -2.85 -2.14", "O -3.07 -2.40 -1.89", "Hf -4.14 -1.12 -0.59", "O 4.18 0.53 1.18", "O -0.49 2.98 3.17", "O 0.37 -4.31 -1.22"]}, "notes_on_the_results": {"doubts": ["If the spin changes on the way, to 2 unpaired electrons, the barrier in r²SCAN could be as low as 2.79 eV. The crossing between the spins wasn't calculated.", "If the spin changes on the way, to 2 unpaired electrons, the barrier in HSE06 could be as low as 2.98 eV. The crossing between the spins wasn't calculated."]}, "warnings_in_any_run_including_those_set_aside": {"cutoff_below_recommended": "The cutoff of 420 eV is below the recommended 500 eV.", "changed_orbitals": "An atom's p, d or f electrons moved to other orbitals or atoms between two SCF runs.", "neb_electronic_states": "The barrier may be based on energies from two different electronic states.", "barrier_in_doubt": "The path is highest at an end point, so it has no barrier, to the accuracy of force_tolerance.", "neb_end_point": "The first end point is at least 1.261 eV higher than another geometry on the same side of the energy maximum, so the barrier from this end point is underestimated.", "changed_spin": "The magnetic moment of an atom or the cell changed by 0.4 Bohr magnetons between two SCF runs.", "lost_moment": "An atom or the cell lost its initial magnetic moment."}, "run_times": ["a first look at one charge, with several r²SCAN relaxations side by side, in our DFT code (97 atoms): 1,013 s on 16 vCPUs (AMD EPYC).", "a stretch of the search, which is many r²SCAN relaxations and elastic bands, in our DFT code, 18 runs (97 to 289 atoms): 1,483 to 6,969 s each on 16 vCPUs (AMD EPYC).", "r²SCAN single point, in our DFT code, 7 runs (97 atoms): 18 to 37 s each on 16 vCPUs (AMD EPYC).", "r²SCAN single point, at the higher cutoff and on the finer mesh, in our DFT code, 7 runs (289 atoms): 193 to 458 s each on 16 vCPUs (AMD EPYC).", "relaxations in r²SCAN and then in HSE06, in our DFT code, 2 runs (97 atoms): 141 to 457 s each on 16 vCPUs (AMD EPYC).", "elastic bands in r²SCAN and then in HSE06, with their ends' relaxations, in our DFT code, 5 runs (97 atoms): 1,216 to 3,120 s each on 16 vCPUs (AMD EPYC).", "HSE06 single point, in our DFT code, 2 runs (97 atoms): 115 to 261 s each on 16 vCPUs (AMD EPYC).", "r²SCAN single points that test a closed shell against spin-polarised states, in our DFT code (289 atoms): 714 s on 16 vCPUs (AMD EPYC).", "r²SCAN and HSE06 single points that test a closed shell against spin-polarised states, in our DFT code, 2 runs (97 atoms): 640 to 689 s each on 16 vCPUs (AMD EPYC).", "a stretch of the search, which is many r²SCAN relaxations and elastic bands, in our DFT code, 4 runs (289 atoms): 6,635 to 7,763 s each on 32 vCPUs (AMD EPYC)."]}